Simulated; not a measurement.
{"formula": "K3La3CeS8", "space_group": "R-3m", "property": "electric field gradients and quadrupole couplings", "method": {"name": "r²SCAN+rVV10", "program": "dft", "known_error": "In our tests on 74 crystals, 83 quadrupole couplings of various elements lay typically 10% from the measured ones, and within 25% four times in five, though small ones can be far off."}, "notes": ["The gradients are for atoms at rest. Vzz is the tensor's principal value of largest size. A coupling is the size of eQVzz/h, for the isotope's tabulated quadrupole moment Q (Stone, IAEA, INDC(NDS)-0833, 2021). A site's number counts its element's sites in the structure's order.", "Spin–orbit coupling is left out, which can move the gradients at and beside Ce. In our tests it moved some heavy elements' by next to nothing, and Bi's in Bi₂Se₃ by over half.", "The remaining notes are on the crystal's structure and ground state.", "r²SCAN leaves the 4f electron of trivalent Ce at the Fermi level, which can make an insulator a metal. A partly filled 4f shell has several states in r²SCAN, and a calculation can end in one that is up to 0.1 eV per atom above the lowest.", "The gap in r²SCAN+rVV10 is typically 20 to 30% too narrow, by our tests."], "caution": "The crystal's structure or ground state is in some doubt; see the notes after the results.", "structure": {"cell": {"a": 8.463, "c": 21.867}, "sites": [["K", "9d", 0.5, 0, 0.5], ["La", "9e", 0.5, 0, 0], ["Ce", "3a", 0, 0, 0], ["S", "6c", 0, 0, 0.2628], ["S", "18h", 0.1584, 0.8416, 0.0669]], "relaxed_in": "r²SCAN+rVV10", "starting_structure": "a calculated one from the Alexandria database"}, "values": {"sites": {"K": {"Vzz_1e21_V_per_m2": -1.24, "asymmetry": 0.08, "isotope": "39K", "quadrupole_coupling_size_MHz": 1.81, "highest_NQR_line_MHz": 0.908}, "La": {"Vzz_1e21_V_per_m2": 7.78, "asymmetry": 0.28, "Vzz_axis": "at 71° to its shortest bond (to S)", "isotope": "139La", "quadrupole_coupling_size_MHz": 38.7, "highest_NQR_line_MHz": 8.24}, "Ce": {"Vzz_1e21_V_per_m2": 8.28, "asymmetry": 0.0}, "S1": {"Vzz_1e21_V_per_m2": 0.82, "asymmetry": 0.0, "isotope": "33S", "quadrupole_coupling_size_MHz": 1.37, "highest_NQR_line_MHz": 0.686}, "S2": {"Vzz_1e21_V_per_m2": -0.59, "asymmetry": 0.74, "isotope": "33S", "quadrupole_coupling_size_MHz": 0.995, "highest_NQR_line_MHz": 0.542}}}, "ground_state": {"method": "r²SCAN+rVV10", "program": "dft", "energy_above_hull_meV_per_atom": 39, "magnetic_order": "none"}, "notes_on_the_results": {"notes": ["The remaining notes are on the crystal's structure and ground state.", "Its Ce comes out tetravalent, with no moment, which is doubtful in a compound without N, O, F or Cl: in our tests Ce was trivalent in all 30 such compounds that had a gap and a measured structure, though most of their formulas ask for that. So the real crystal, if it exists, may have moments on Ce, and then a narrower gap or none, whatever the method's usual error."]}, "run_times": {"this_property": ["r²SCAN+rVV10 single point with electric field gradients (15 atoms, 108 k-points): 47 s on 4 vCPUs (Intel Xeon)."]}}